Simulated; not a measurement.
{"material": "amorphous SiO₂/largely crystalline HfO₂ with an oxide layer of 50% Ge and 50% Sr", "family": "dipole layers between amorphous silica and largely crystalline hafnia", "design": {"dopant": "Ge", "codopant": "Sr", "share": 50}, "added_cations_1e14_per_cm2": {"Ge": 3.63, "Sr": 3.63}, "method": "Learned potentials made this structure. NEP89 quenched the two films, and PET-MAD relaxed them, and then, with every mass set to 25 u, melted the middle of the stack at 5000 K, held it at 3200 K for 4.5 ps, cooled it to 1400 K in 9 ps and then to 100 K, and relaxed it. r²SCAN at 500 eV (PAW, Γ point, dipole correction) then relaxed it for up to 12 steps, towards 0.12 eV/Å. Atoms tagged 0 stayed where the potentials put them, and those tagged 2 moved as one body. The undoped stacks' and crystalline oxides' values were calculated beforehand in the DFT code, with the same PAW files. A threshold shift is the vacuum step of a blank, which is the same stack with a layer of HfO₂, less this stack's.", "check_against_measurements": "This method missed its check: for six elements, differences between mean shifts were 0.32 V off, where 0.25 was allowed and predicting no change gives 0.44. That supports a large change's direction, and not its size. The other quantities are unchecked. No measured shift was compared for Ge. Measured with Sr alone, in other stacks: the most negative of five caps of unknown dose (Kirsch et al., Applied Physics Letters, 2008), whose shifts were 0.25 to 0.6 V in size (Sivasubramani et al., VLSI Symposium 2007).", "limits": "There is no silicon channel, gate metal or fixed charge, and the layer was put at the interface by hand. The potentials have no explicit long-range electrostatics. PET-MAD's energies favour large dipoles more than r²SCAN's do, so it probably exaggerates differences between layers. The slab's free faces can set its gap. The melt's height is fixed by an assumed volume for each oxide, which the added thickness mostly repeats.", "note": "This is one small glass. Its step scatters from glass to glass by 0.6 to 1.2 V, depending on the layer, so only the mean of many is a prediction. A state's shares are as the DFT code divides it among the atoms, and another division would give other shares.", "zero_of_the_shifts": "The blank only adds HfO₂ to HfO₂, which should shift nothing, yet its vacuum step lies 0.26 ± 0.05 V from that of the stack with no layer, for an unknown cause. So the zero of these shifts is unsure by about that much, and those from the blank were mostly more negative than the measured ones.", "threshold_shift_of_all_cells_V": {"mean": -0.64, "standard_error": 0.074, "cells": 128, "mean_from_the_stack_with_no_layer": -0.375}, "r2SCAN": {"vacuum_step_hafnia_less_silica_eV": 0.508, "slab_gap_eV": 2.996, "highest_filled_state_shares": {"O": 0.94, "Si": 0.0, "Hf": 0.03, "Ge": 0.0, "Sr": 0.02}, "lowest_empty_state_shares": {"O": 0.61, "Si": 0.14, "Hf": 0.01, "Ge": 0.23, "Sr": 0.02}, "threshold_shift_V": -1.476, "largest_force_left_eV_per_angstrom": 0.087, "dopants": {"Ge": {"effective_coordination_number": 3.92, "oxygen_bond_angstrom": 1.754, "share_of_its_oxygens_on_Si": 0.57, "share_of_its_oxygens_on_Hf": 0.21}, "Sr": {"effective_coordination_number": 4.83, "oxygen_bond_angstrom": 2.476, "share_of_its_oxygens_on_Si": 0.38, "share_of_its_oxygens_on_Hf": 0.56}}, "Si_O_Si_bridges": 43, "oxygens_on_one_Si": 10, "O_O_bonds": 0}, "structure_from_the_learned_potentials": {"cell_angstrom": [10.5, 10.5, 29.0], "elements": "O O O Si O O Si O O Si Si Si O O Si Si O Si O Si O Si Si Si O O Si O Si O O O Si Si O O Si O O Si O O Si O O O O O O O O O O Si O Si Si O O Si O O O O O O O O Si O O O O Hf Hf O O O O O O O O Hf Hf O O Hf O O O Hf O O O O Hf Hf O O O O Hf O Hf O O O Hf O Hf Hf O O O O O Hf Hf Hf O O O Hf Hf O O Hf O Hf O O O Hf O Hf O O O O Hf O Hf O O Ge Sr O O O Ge O O O O Ge Sr Ge Sr O O Sr O O", "tags": "01101111001111000100001000001101110101111011110100001100111001111000101021211221222121121211111111222211122221221211122112212211122222112112221111111111111111111111", "positions_angstrom": [[9.99, 1.163, 5.37], [6.872, 1.132, 10.924], [5.79, 8.926, 13.591], [6.334, 0.602, 7.16], [10.211, 8.365, 9.314], [5.23, 4.496, 12.144], [10.355, 2.875, 12.072], [1.075, 8.716, 11.483], [8.33, 4.993, 7.863], [7.31, 4.896, 9.127], [0.054, 1.755, 9.299], [4.364, 8.635, 9.937], [9.298, 7.063, 11.456], [0.37, 2.906, 10.492], [10.016, 8.405, 7.751], [2.273, 7.023, 6.98], [2.165, 5.665, 6.082], [6.276, 5.47, 12.943], [5.89, 4.426, 8.446], [10.462, 2.546, 6.159], [2.137, 4.033, 8.151], [7.879, 7.685, 5.937], [3.582, 4.431, 11.984], [8.198, 4.75, 6.246], [9.816, 9.944, 7.25], [5.176, 10.099, 6.608], [4.969, 8.501, 6.83], [7.59, 0.715, 6.142], [8.062, 2.18, 10.607], [7.299, 6.375, 9.733], [8.616, 7.689, 7.374], [3.236, 2.872, 12.244], [8.959, 4.154, 14.152], [7.791, 7.326, 10.948], [2.608, 6.528, 8.505], [7.687, 3.708, 10.197], [9.007, 10.452, 5.925], [10.019, 4.255, 12.857], [3.26, 4.768, 10.436], [6.692, 10.227, 10.086], [2.561, 0.328, 11.864], [3.49, 7.952, 6.386], [4.732, 7.782, 13.093], [7.492, 8.898, 10.617], [8.982, 1.429, 9.53], [3.046, 1.36, 14.379], [8.546, 9.016, 5.173], [7.376, 4.491, 13.62], [6.987, 0.029, 8.525], [0.841, 7.789, 7.029], [8.214, 6.169, 5.403], [1.482, 3.083, 5.799], [4.489, 7.771, 11.402], [2.474, 1.593, 12.911], [6.249, 7.796, 6.092], [5.566, 3.624, 7.047], [2.181, 5.21, 9.331], [6.965, 6.698, 12.172], [0.975, 0.48, 9.729], [2.477, 4.132, 6.567], [10.492, 2.224, 7.742], [0.855, 1.958, 12.97], [5.134, 9.991, 10.324], [2.842, 9.141, 9.717], [3.294, 7.947, 13.899], [5.664, 2.043, 7.36], [4.088, 3.887, 6.419], [4.992, 8.235, 8.419], [1.828, 9.961, 10.699], [6.736, 4.058, 5.999], [0.882, 5.804, 10.176], [9.41, 3.754, 5.816], [3.514, 0.45, 21.813], [8.891, 0.492, 19.62], [2.102, 5.706, 22.298], [2.736, 5.375, 12.997], [2.352, 9.28, 20.107], [8.722, 2.208, 23.778], [8.724, 9.204, 23.779], [2.321, 5.635, 20.027], [0.987, 0.457, 22.013], [6.238, 3.958, 22.013], [0.665, 9.207, 23.825], [6.245, 5.716, 18.635], [10.018, 0.456, 23.405], [7.619, 5.663, 20.202], [2.159, 7.508, 18.26], [2.103, 9.206, 22.298], [4.972, 4.237, 17.99], [8.723, 5.708, 23.78], [7.972, 10.398, 14.561], [8.919, 3.924, 19.648], [2.436, 5.647, 15.819], [1.268, 9.538, 16.24], [7.484, 3.964, 18.222], [2.355, 3.834, 18.088], [3.645, 7.471, 19.687], [6.262, 2.172, 18.087], [8.766, 7.451, 21.82], [3.473, 9.204, 23.771], [8.766, 0.452, 21.822], [0.664, 2.207, 23.826], [1.17, 9.373, 18.161], [4.878, 9.164, 19.941], [1.111, 5.648, 18.22], [6.239, 0.459, 22.012], [3.513, 3.954, 21.815], [0.985, 3.956, 22.01], [4.766, 7.456, 23.4], [10.036, 9.077, 19.368], [7.354, 9.208, 22.306], [2.101, 2.208, 22.297], [7.636, 2.184, 20.109], [5.912, 2.207, 23.826], [4.876, 5.693, 20.103], [7.529, 0.458, 18.129], [10.119, 2.197, 20.095], [4.766, 0.456, 23.398], [10.018, 3.956, 23.404], [1.021, 2.239, 18.694], [2.385, 2.244, 20.209], [0.988, 7.456, 22.012], [6.239, 7.458, 22.015], [3.738, 3.98, 19.663], [4.766, 3.956, 23.399], [5.913, 5.706, 23.827], [7.603, 9.236, 20.142], [6.264, 9.15, 18.389], [5.03, 7.364, 18.181], [7.353, 2.208, 22.305], [3.471, 2.205, 23.768], [3.473, 5.708, 23.77], [0.666, 5.705, 23.824], [10.018, 7.456, 23.404], [2.372, 0.603, 18.182], [8.892, 7.46, 19.706], [3.515, 7.452, 21.813], [4.867, 2.228, 19.631], [10.307, 0.719, 18.006], [8.763, 3.955, 21.822], [7.353, 5.707, 22.307], [5.912, 9.209, 23.826], [3.777, 0.424, 19.676], [8.371, 7.693, 14.948], [6.095, 9.01, 16.288], [7.124, 8.948, 14.904], [3.691, 3.573, 16.006], [5.745, 2.238, 16.195], [0.617, 7.139, 14.217], [10.364, 6.947, 17.102], [9.849, 6.869, 15.445], [8.899, 2.682, 14.732], [8.87, 2.178, 12.009], [10.374, 3.859, 18.139], [4.982, 0.254, 18.011], [0.278, 7.396, 10.634], [3.693, 9.986, 15.847], [2.26, 6.507, 14.344], [10.064, 0.645, 15.441], [9.382, 5.201, 15.267], [5.251, 6.372, 13.83], [6.754, 1.839, 14.045], [10.134, 5.862, 19.616], [7.56, 7.378, 18.238]]}, "structure_after_r2SCAN": {"cell_angstrom": [10.5, 10.5, 29.0], "elements": "O O O Si O O Si O O Si Si Si O O Si Si O Si O Si O Si Si Si O O Si O Si O O O Si Si O O Si O O Si O O Si O O O O O O O O O O Si O Si Si O O Si O O O O O O O O Si O O O O Hf Hf O O O O O O O O Hf Hf O O Hf O O O Hf O O O O Hf Hf O O O O Hf O Hf O O O Hf O Hf Hf O O O O O Hf Hf Hf O O O Hf Hf O O Hf O Hf O O O Hf O Hf O O O O Hf O Hf O O Ge Sr O O O Ge O O O O Ge Sr Ge Sr O O Sr O O", "tags": "01101111001111000100001000001101110101111011110100001100111001111000101021211221222121121211111111222211122221221211122112212211122222112112221111111111111111111111", "positions_angstrom": [[9.99, 1.163, 5.37], [6.82, 1.157, 10.876], [5.68, 8.972, 13.157], [6.334, 0.602, 7.16], [10.196, 8.329, 9.309], [5.178, 4.438, 12.183], [10.307, 2.942, 11.99], [1.086, 8.696, 11.42], [8.33, 4.993, 7.863], [7.31, 4.896, 9.127], [0.011, 1.76, 9.283], [4.298, 8.643, 9.87], [9.238, 7.042, 11.419], [0.326, 2.946, 10.412], [10.016, 8.405, 7.751], [2.273, 7.023, 6.98], [2.165, 5.665, 6.082], [6.212, 5.508, 12.889], [5.89, 4.426, 8.446], [10.462, 2.546, 6.159], [2.137, 4.033, 8.151], [7.879, 7.685, 5.937], [3.55, 4.438, 11.888], [8.198, 4.75, 6.246], [9.816, 9.944, 7.25], [5.176, 10.099, 6.608], [4.969, 8.501, 6.83], [7.59, 0.715, 6.142], [8.025, 2.183, 10.558], [7.303, 6.402, 9.646], [8.616, 7.689, 7.374], [3.114, 2.89, 11.924], [8.938, 4.262, 14.06], [7.75, 7.34, 10.886], [2.608, 6.528, 8.505], [7.668, 3.726, 10.199], [9.007, 10.452, 5.925], [9.984, 4.333, 12.733], [3.33, 4.878, 10.359], [6.647, 10.225, 10.081], [2.522, 0.324, 11.761], [3.49, 7.952, 6.386], [4.626, 7.784, 12.887], [7.481, 8.916, 10.583], [8.933, 1.449, 9.468], [3.069, 1.537, 14.15], [8.546, 9.016, 5.173], [7.365, 4.592, 13.522], [6.987, 0.029, 8.525], [0.841, 7.789, 7.029], [8.214, 6.169, 5.403], [1.482, 3.083, 5.799], [4.345, 7.678, 11.222], [2.431, 1.648, 12.716], [6.249, 7.796, 6.092], [5.566, 3.624, 7.047], [2.169, 5.219, 9.318], [6.829, 6.701, 12.023], [0.892, 0.466, 9.694], [2.477, 4.132, 6.567], [10.492, 2.224, 7.742], [0.81, 1.989, 12.842], [5.092, 9.975, 10.312], [2.802, 9.199, 9.589], [3.186, 7.983, 13.655], [5.664, 2.043, 7.36], [4.088, 3.887, 6.419], [4.992, 8.235, 8.419], [1.785, 9.949, 10.616], [6.736, 4.058, 5.999], [0.864, 5.783, 10.167], [9.41, 3.754, 5.816], [3.424, 0.63, 21.156], [8.835, 0.659, 18.989], [2.012, 5.886, 21.641], [2.693, 5.319, 12.944], [2.266, 9.466, 19.455], [8.632, 2.388, 23.121], [8.634, 9.384, 23.122], [2.246, 5.792, 19.368], [0.896, 0.637, 21.356], [6.148, 4.138, 21.356], [0.575, 9.387, 23.168], [6.182, 5.915, 17.997], [9.928, 0.636, 22.748], [7.546, 5.862, 19.544], [2.128, 7.678, 17.645], [2.013, 9.386, 21.641], [4.914, 4.434, 17.382], [8.633, 5.888, 23.123], [7.969, 10.443, 13.89], [8.871, 4.123, 18.995], [2.095, 5.794, 15.576], [1.203, 9.599, 15.638], [7.437, 4.167, 17.581], [2.316, 3.95, 17.475], [3.6, 7.653, 19.054], [6.223, 2.351, 17.56], [8.676, 7.631, 21.164], [3.382, 9.384, 23.114], [8.676, 0.632, 21.165], [0.574, 2.387, 23.169], [1.071, 9.482, 17.584], [4.795, 9.343, 19.334], [1.095, 5.794, 17.612], [6.148, 0.639, 21.356], [3.423, 4.134, 21.158], [0.895, 4.136, 21.353], [4.676, 7.636, 22.743], [9.971, 9.269, 18.839], [7.264, 9.387, 21.649], [2.011, 2.387, 21.641], [7.549, 2.364, 19.438], [5.822, 2.387, 23.169], [4.807, 5.893, 19.461], [7.498, 0.636, 17.482], [10.04, 2.368, 19.431], [4.675, 0.635, 22.741], [9.928, 4.136, 22.747], [0.956, 2.387, 18.045], [2.305, 2.391, 19.554], [0.898, 7.636, 21.355], [6.149, 7.638, 21.358], [3.68, 4.156, 19.04], [4.676, 4.136, 22.742], [5.823, 5.886, 23.17], [7.526, 9.416, 19.493], [6.215, 9.34, 17.832], [4.964, 7.57, 17.529], [7.263, 2.388, 21.648], [3.381, 2.384, 23.112], [3.383, 5.888, 23.113], [0.576, 5.885, 23.168], [9.928, 7.636, 22.747], [2.316, 0.729, 17.519], [8.847, 7.615, 19.046], [3.425, 7.632, 21.156], [4.796, 2.423, 19.05], [10.258, 0.832, 17.389], [8.673, 4.135, 21.165], [7.263, 5.887, 21.65], [5.822, 9.389, 23.169], [3.684, 0.613, 19.056], [8.202, 7.726, 14.427], [6.052, 9.277, 15.74], [7.062, 9.082, 14.381], [3.66, 3.78, 15.456], [5.674, 2.46, 15.668], [0.456, 7.21, 13.768], [10.241, 7.355, 16.699], [9.71, 7.09, 15.07], [8.883, 2.785, 14.596], [8.852, 2.192, 11.938], [10.341, 4.033, 17.513], [4.958, 0.469, 17.458], [0.243, 7.368, 10.649], [3.625, 10.114, 15.481], [2.075, 6.634, 14.086], [10.024, 0.664, 14.928], [9.37, 5.375, 15.101], [5.16, 6.429, 13.723], [6.737, 1.956, 13.716], [10.059, 6.009, 18.99], [7.499, 7.574, 17.582]]}, "run_times": ["melt and quench of 2 cells with the learned potential PET-MAD, 64 runs (164 atoms): 3,518 to 6,139 s each on 4 vCPUs (AMD EPYC).", "r²SCAN relaxation, 128 runs (164 atoms): 112 to 991 s each on 16 vCPUs (AMD EPYC, Intel Xeon).", "HSE06 single point, 4 runs (164 atoms): 433 to 729 s each on 16 vCPUs (AMD EPYC, Intel Xeon)."]}